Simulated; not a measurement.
{"formula": "TlGdMnSe3", "space_group": "Cmcm", "property": "effective masses", "method": {"name": "r²SCAN+rVV10 without spin–orbit coupling or phonons, as the bare bands' conductivity masses, averaged over each edge's carriers at 300 K", "program": "The DFT code and BoltzTraP2 26.3.1"}, "notes": ["A carrier's mass is the harmonic mean over directions.", "The distance to the next band is the least at one k-point, among the states within 0.1 eV of the edge.", "The masses are averaged over magnetic domains.", "Spin–orbit coupling on its heavy atoms can change the masses markedly.", "The moments are held in their order, which a real crystal may have lost at 300 K. Another order, even of nearly the same energy, can halve or double a heavy mass.", "The remaining notes are on the crystal's structure and ground state.", "Without a U, the gap in r²SCAN+rVV10 of a compound with moments on an open d shell can be several times too narrow.", "r²SCAN+rVV10 can choose the wrong magnetic order, or give one to a crystal that really has none."], "caution": "Some of these results are doubtful; see the notes after them.", "values": {"electron_mass_mₑ": 4.1, "electron_masses_by_direction_mₑ": {"along c": 2.7, "along a": 4.5, "along b": 7.4}, "electron_density_of_states_mass_mₑ": 6.0, "effective_density_of_conduction_states_at_300_K_per_cm3": 3.7e+20, "distance_to_the_next_conduction_band_of_its_spin_eV": 0.0, "hole_mass_mₑ": 1.0, "hole_masses_by_direction_mₑ": {"along b": 0.81, "along a": 0.82, "along c": 2.0}, "hole_density_of_states_mass_mₑ": 1.9, "effective_density_of_valence_states_at_300_K_per_cm3": 6.4e+19, "distance_to_the_next_valence_band_of_its_spin_eV": 0.15}, "structure": {"cell": {"a": 4.16, "b": 14.211, "c": 11.08}, "sites": [["Tl", "4c", 0, 0.2531, 0.25], ["Gd", "4a", 0, 0, 0], ["Mn", "4c", 0, 0.5421, 0.25], ["Se", "4c", 0, 0.9375, 0.25], ["Se", "8f", 0, 0.3666, 0.5594]], "relaxed_in": "r²SCAN+rVV10", "starting_structure": "a calculated one from the Open Quantum Materials Database"}, "ground_state": {"method": "r²SCAN+rVV10", "program": "dft", "energy_above_hull_meV_per_atom": 34, "magnetic_order": "antiferromagnetic"}, "notes_on_the_results": {"notes": ["The magnetic cell is twice as large as the crystal's primitive cell. That folds the bands, so the next band can be the same one, brought from another wavevector.", "A check of the slopes at some points suggests that the interpolation makes the electrons about 9% too heavy.", "The remaining notes are on the crystal's structure and ground state.", "In its magnetic order, a distortion shifts atoms by up to 0.01 Å, which is averaged out in the structure that is given."], "on_the_method": {"known_error": "We have no test on magnets or on bands as narrow as its electrons', whose masses depend strongly on the functional, and whose real carriers often hop as small polarons."}}, "run_times": {"this_property": ["r²SCAN+rVV10 single point with band energies, 7 runs (24 atoms, 60 k-points, spin-polarised): from 97 s (bands at 1 k-point) to 19 min (bands at 320 k-points) on 16 vCPUs, summing to 48 min.", "BoltzTraP2, band interpolation and Boltzmann transport (24 atoms, 26 bands, 707 irreducible k-points): 22 s on 4 vCPUs (Intel Xeon).", "Together these used 13 vCPU-hours."]}}